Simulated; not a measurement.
{"formula": "FeSbSe", "space_group": "P2_1/c", "property": "point defect", "of": {"defect": "N on Se's site"}, "method": {"name": "r²SCAN supercell at one k-point, searched from several starting structures in PBEsol, corrected for its size, and set against HSE06's band edges", "program": "VASP 6.6.1, with our DFT code for the band edges and the permittivity, and pydefect 0.10.1 for the correction", "known_error": "Twenty-four acceptors' levels were 0.26 eV from measured ones on average, and mostly too deep; formation energies were 0.5 eV off for Schottky and Frenkel pairs, nearly all in halides, and a like calculation of neutral oxygen vacancies was 0.8 eV off."}, "notes": ["Charges from +3 to −1 were calculated, in a supercell of 72 atoms whose images lie 11.5 Å apart. There, at one mean-value k-point, away from Γ, VASP relaxed 17 defect structures with PBEsol, and then, with r²SCAN, the best at each charge that the defect held. A relaxation stops, often at its first step in the second functional, once it is predicted to gain under 4 meV more in the first or 8 meV in the second, and that gain is counted. One that runs out of steps may have up to 50 meV left. The size correction (after Kumagai and Oba) uses a static permittivity of 34 to 36 by axis."], "caution": "Some of these results are doubtful; see the notes after them.", "values": {"host_band_gap_eV": 1.17, "stable_charges": null, "transition_levels": [{"charges": "+3/+2", "above_valence_band_eV": 0.28, "below_conduction_band_eV": 0.89}, {"charges": "+2/+1", "above_valence_band_eV": null, "below_conduction_band_eV": null}], "formation_energy_with_fermi_level_at_valence_band_top_eV": {"+3": 0.82, "+2": 1.1, "+1": null}, "formation_energy_with_fermi_level_in_mid_gap_eV": 2.27, "growth_for_these_energies": {"favours_the_defect": "most", "chemical_potentials_from_elements_at_0_K_eV": {"N": -1.03, "Se": -0.82}, "in_equilibrium_with": ["the phases into which the crystal would decompose, in its place", "elemental Fe", "N₂ gas at 1000 K and 1 bar", "elemental Sb"]}, "unpaired_electrons": {"+3": 2, "+2": 1}}, "structure": {"cell": {"a": 6.205, "b": 6.099, "c": 6.211, "beta": 113.35}, "sites": [["Fe", "4e", 0.2096, 0.0089, 0.202], ["Sb", "4e", 0.3569, 0.638, 0.1248], ["Se", "4e", 0.1461, 0.1376, 0.8278]], "relaxed_in": "r²SCAN", "starting_structure": "a calculated one from the Materials Project"}, "ground_state": {"method": "r²SCAN", "program": "our DFT code", "energy_above_hull_meV_per_atom": 137, "magnetic_order": "none"}, "notes_on_the_results": {"notes": ["Aligned by the mean electrostatic potential, HSE06's valence-band top lies 0.43 eV below r²SCAN's, and its conduction-band bottom 0.04 eV above r²SCAN's, whose gap is 0.69 eV with the supercell's settings. These values leave out spin–orbit coupling, which hardly changes the ground state's gap. Unless it is said below, a deep level stays put while those edges move, so its depth changes by that edge's shift.", "The level (+2/+1) isn't given: a further electron may well be held like the one before it, but this method can't show how deeply. At a charge of 0 the electron has a wide orbital made of the band's own states, so that electron's energy is counted from the conduction-band bottom, and moves with it from r²SCAN to HSE06.", "At a charge of 0, with one unpaired electron, it has 2 Fe at 1.84 to 1.87 Å and 1 Sb at 2.29 Å, where Se had 3 Fe at 2.32 to 2.38 Å and 1 Sb at 2.73 Å (of which 1 Fe is now 3.01 Å away), and lies 0.6 Å off the site. At a charge of +2, with one unpaired electron and 52% of the atoms' spin on eight Fe, it has 3 Fe at 1.89 Å, where Se had 3 Fe at 2.32 to 2.38 Å and 1 Sb at 2.73 Å (of which 1 Sb is now 3.21 Å away), and lies 0.4 Å off the site. At a charge of +3, with two unpaired electrons, it has 3 Fe at 1.85 to 1.88 Å, where Se had 3 Fe at 2.32 to 2.38 Å and 1 Sb at 2.73 Å (of which 1 Sb is now 3.30 Å away), and lies 0.5 Å off the site.", "These energies put the crystal 137 meV per atom above its competing phases of other formulas, so it is taken as level with them, which narrows the chemical potentials' range or fixes them.", "This method has missed carriers that trap themselves on low-spin Co in its oxides, so it may miss one on Fe here, and a level near a band edge may in truth be deeper. That near the valence-band top, and at so high a charge, (+3/+2) may not lie in the gap at all, given the error of the correction for the cell's size.", "These further numbers aren't settled. By r²SCAN's own states, at +3, +2, +1, 0 and −1, (+2/0) lies 0.37 eV below the conduction-band bottom, and (+2/+1) lies 0.16 eV inside the conduction band. A carrier in a wide orbital is counted from its band edge there, and moves with it from r²SCAN to HSE06. The energy of so spread an electron depends on the cell. At its one k-point, the perfect crystal's lowest empty level lies 0.00 eV above the conduction-band bottom.", "Whether a charge more negative than +1 is stable isn't known, since that turns on an energy that this method can't give.", "These numbers aren't settled, and are only for information. The charges that came out stable are +3, +2 and 0. With the Fermi level at the valence-band top, the formation energy came out at 2.19 eV or less at a charge of +1, 2.70 eV at 0 and 4.02 eV at −1. A bound isn't a run's energy, but that of the next charge with a weakly bound carrier added. Counted from the valence-band top, the runs put the level (+2/0) at 0.80 eV.", "N₂ is taken as no richer than at 1000 K and 1 bar, and all else is at 0 K. No growth is in equilibrium with so unstable a crystal. Its own atoms' chemical potentials are on average 0.14 eV higher than those that are used, and one element's may be several times that, which would shift the formation energies, but not the levels.", "The level (+3/+2) lies inside r²SCAN's own valence band, and would leave the gap if it moved with that edge to HSE06's. Each charge's spin was chosen in PBEsol, at a k-point that splits degenerate levels, so a higher one may be the true one. Only the nearest neighbours are listed, so longer bonds may be left out. HSE06 may make the gap of a non-magnetic compound of Fe far too wide, as it does pyrite's by over 1 eV, so levels may lie nearer one edge or both than is given. The edges' error also passes into the formation energies of charged states, and of those with a shallow or localised carrier.", "The remaining notes are on the crystal's structure and ground state.", "Without spin–orbit coupling, a narrow gap in r²SCAN of a compound of Sb, Te, Hg or Tl can be too wide as well as too narrow."]}, "run_times": {"this_property": ["Our DFT code, r²SCAN single point (12 atoms, 48 k-points): 12 s on 4 vCPUs (AMD EPYC).", "Our DFT code, HSE06 single point with band energies (12 atoms, 72 k-points, bands at 8 k-points): 4.6 min on 16 vCPUs (AMD EPYC).", "Our DFT code, HSE06 single point (12 atoms, 72 k-points): 1.9 min on 16 vCPUs (AMD EPYC).", "Our DFT code, r²SCAN single point with band energies (12 atoms, 96 k-points, bands at 4 k-points): 15 s on 4 vCPUs (AMD EPYC).", "Our DFT code, r²SCAN DFPT Γ-point phonons, permittivity and Born charges with their ground state (12 atoms, 180 k-points, further k-points of its own for the field's response): 4.6 min on 16 vCPUs (Intel Xeon).", "pydefect, finite-size charge corrections, 17 runs: 2 s each on 4 vCPUs, summing to 34 s.", "Its runs, timed or not, include those on the perfect crystal, and any on an element, but not those behind its hull of competing phases."]}}